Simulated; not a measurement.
{"formula": "Ba2TiSnO6", "space_group": "Fm-3m", "property": "point defect", "of": {"defect": "Fe on Sn's site"}, "method": {"name": "r²SCAN supercell at one k-point, searched from several starting structures in PBEsol, relaxed in VASP, given its energies by single points in our DFT code, corrected for its size, and set against HSE06's band edges", "program": "VASP 6.6.1 for the supercells' structures, with our DFT code for their energies, our DFT code for the band edges and the permittivity, and pydefect 0.10.1 for the correction", "known_error": "Twenty-nine levels of Ti to Cu, nearly all in tetrahedral semiconductors, were 0.2 eV from measured ones on average, but both in gaps of over 3.5 eV were 0.8 too high; formation energies were 0.5 eV off for Schottky and Frenkel pairs, nearly all in halides, and a like calculation of neutral oxygen vacancies was 0.8 eV off. All those tests but the oxygen vacancies' had VASP's energies for the supercells, and not our DFT code's. The cells weren't relaxed again in our DFT code, which would usually change the energies only slightly. A capture's relaxation and emission peak are more sensitive to that."}, "notes": ["The remaining notes are on the crystal's structure and ground state.", "In a wide-gap oxide of Ti, V, Nb, Ta, Mo or W, the gap in r²SCAN is typically 0 to 15% below the measured edge of absorption, by our tests."], "caution": "Some of these results are doubtful; see the notes after them.", "values": {"host_band_gap_eV": 4.48, "stable_charges": [3, 2, 1, 0, -1, -2], "further_charges_may_be_stable": true, "transition_levels": [{"charges": "+3/+2", "above_valence_band_eV": null, "below_conduction_band_eV": null}, {"charges": "+2/+1", "above_valence_band_eV": 1.04, "below_conduction_band_eV": 3.45}, {"charges": "+1/0", "above_valence_band_eV": 1.56, "below_conduction_band_eV": 2.92}, {"charges": "0/-1", "above_valence_band_eV": 1.58, "below_conduction_band_eV": 2.9}, {"charges": "-1/-2", "above_valence_band_eV": 3.1, "below_conduction_band_eV": 1.38}], "formation_energy_with_fermi_level_at_valence_band_top_eV": {"+4": null, "+3": null, "+2": -1.89, "+1": -0.85, "0": 0.71, "-1": 2.29, "-2": 5.39}, "formation_energy_with_fermi_level_in_mid_gap_eV": 0.05, "growth_for_these_energies": {"favours_the_defect": "most", "chemical_potentials_from_elements_at_0_K_eV": {"Fe": -2.51, "Sn": -3.52}, "in_equilibrium_with": ["solid Ba₂FeTiO₆ from our own calculations"]}, "unpaired_electrons": {"+3": 5, "+2": 4, "+1": 3, "0": 4, "-1": 5, "-2": 4}, "capture_of_a_carrier": {"charge_before": 0, "captures": "electron", "zero_phonon_line_eV": 2.9, "relaxation_energy_eV": 1.3, "mean_phonon_energy_meV": 65, "huang_rhys_factor": 20.0, "classical_barrier_to_nonradiative_capture_eV": 0.5, "emission_peak_if_radiative_eV": 1.61, "emission_width_at_300_K_eV": 0.74}}, "structure": {"cell": {"a": 8.124}, "sites": [["Ba", "8c", 0.25, 0.25, 0.25], ["Ti", "4a", 0, 0, 0], ["Sn", "4b", 0.5, 0.5, 0.5], ["O", "24e", 0.2441, 0, 0]], "relaxed_in": "r²SCAN", "starting_structure": "a calculated one from the Alexandria database"}, "ground_state": {"method": "r²SCAN", "program": "our DFT code", "energy_above_hull_meV_per_atom": 0, "magnetic_order": "none"}, "notes_on_the_results": {"notes": ["Charges from +4 to −4 were calculated, in a supercell of 60 atoms whose images lie 9.9 Å apart. There, at one mean-value k-point, away from Γ, VASP relaxed 46 defect structures with PBEsol, and then, with r²SCAN, the best at each charge that the defect held. A relaxation stops, often at its first step in the second functional, once it is predicted to gain under 4 meV more in the first or 8 meV in the second, and that gain is counted. One that runs out of steps may have up to 50 meV left. The size correction (after Kumagai and Oba) uses a static permittivity of 30.", "Aligned by the mean electrostatic potential, HSE06's valence-band top lies 0.78 eV below r²SCAN's, and its conduction-band bottom 0.34 eV above r²SCAN's, whose gap is 3.37 eV with the supercell's settings. These values leave out spin–orbit coupling, which hardly changes the ground state's gap. Unless it is said below, a deep level stays put while those edges move, so its depth changes by that edge's shift.", "The formation energies and levels are from single points in our DFT code with r²SCAN, at the same k-point, on the structures that VASP relaxed: the perfect cell's and the defect's at charges of +4, +3, +2, +1, 0, −1, −2, −3 and −4. The elements' energies are our DFT code's too, as the chemical potentials are. The structures, the spins, the orbitals that decide which states count and the relaxation that follows a capture are VASP's. So are r²SCAN's own gap and band edges above, and the energy by which the perfect crystal traps a carrier, which therefore compares only roughly with the energies here.", "At a charge of −2, with four unpaired electrons and 90% of the atoms' spin on one Fe, it has 6 O at 2.11 to 2.15 Å, where Sn had 6 O at 2.08 Å. At a charge of −3, with three unpaired electrons and 77% of the atoms' spin on one Fe, it has 6 O at 2.14 Å, where Sn had 6 O at 2.08 Å. At a charge of −1, with five unpaired electrons and 83% of the atoms' spin on one Fe, it has 6 O at 2.07 Å, where Sn had 6 O at 2.08 Å. At a charge of 0, with four unpaired electrons and 85% of the atoms' spin on one Fe, it has 6 O at 1.83 to 2.09 Å, where Sn had 6 O at 2.08 Å. At a charge of +1, with three unpaired electrons and 87% of the atoms' spin on one Fe, it has 6 O at 1.87 to 1.96 Å, where Sn had 6 O at 2.08 Å.", "At a charge of +4 it or the atoms near it can rearrange, but the best such structure that was found didn't come out stable: it has 6 O at 1.72 to 1.91 Å, where Sn had 6 O at 2.08 Å, and lies 0.4 Å off the site, and 2 O atoms have moved 0.7 to 0.8 Å towards the defect's site, and two O have formed a bond of 1.48 Å.", "At a charge of 0 the defect can capture an electron from the conduction-band bottom, which frees 2.90 eV. The atoms then move, and give 1.30 eV to phonons, so the emission peaks at 1.61 eV. Of that relaxation, 0.41 eV is the correction for the cell's size, mostly for the ions' polarisation beyond it. The motion and its forces are only those within the cell. By the forces that set off that motion, the phonons' mean energy is 65 meV, and so the Huang–Rhys factor is 20. That makes the band 0.68 eV wide at half its height in the cold, and 0.74 eV at 300 K. The two states' parabolas cross 0.50 eV up, which is the classical barrier to capture without light. Any error in HSE06's gap passes into these energies. Stiff modes rule the phonons' mean energy, so the Huang–Rhys factor is a lower bound. This isn't the light of a transition within Fe's own d or f shells, which wasn't calculated. The electron is taken from its band's edge, though by this method it first traps itself in this crystal, by 0.59 eV, which would lower the zero-phonon line by as much. In our tests in GaN, this method's emission peaks were 0.15 to 0.9 eV too low.", "Where Fe has a partly filled d or f shell, its levels are less sure, since r²SCAN misplaces such a shell. At a charge of +4 a state with four unpaired electrons lay lowest in PBEsol, but had some of its charge in a band. So the one that was kept, with no unpaired electrons, may be an excited state, and that charge more stable than it seems.", "At a charge of −3, but for the move of the conduction-band bottom to HSE06's, electrons are bound hardly more deeply than in the perfect crystal, if at all, and may lie on the host. So that charge isn't counted. Whether a charge more negative than −2 is stable isn't known, since that turns on an energy that this method can't give.", "These numbers aren't settled, and are only for information. Counted from the valence-band top, the runs put the level (−2/−3) at 4.21 eV.", "O₂ is taken as no richer than at 1000 K and 1 bar, and all else is at 0 K. With the Fermi level near enough to the valence-band top, or near enough to the conduction-band bottom, its energy may be below zero, and if so it would form until it had pushed the Fermi level back.", "The charges +2 and 0 are stable by 0.11 eV at most, which is within this method's error, so they may not all be stable. Its structure at a charge of +3 and +2 isn't described here, and may differ by bonds that are broken or made. Only the nearest neighbours are listed, so longer bonds may be left out. In such a compound of Ti, HSE06's gap may be too wide as well as too narrow, and the levels' depths err with it. The edges' error also passes into the formation energies of charged states, and of those with a shallow or localised carrier.", "At one or more charges, the potentials at the distant atoms, on which the correction for the supercell's size is aligned, disagree among themselves. So that correction is unusually uncertain there, and the values that it's likeliest to spoil aren't given."]}, "run_times": {"this_property": ["Our DFT code, HSE06 single point (10 atoms, 4×4×4 k-mesh): 8 s on 16 vCPUs (AMD EPYC).", "Our DFT code, r²SCAN single point with band energies (10 atoms, 5×5×5 k-mesh, bands at 4 k-points): 8 s on 4 vCPUs (Intel Xeon).", "Our DFT code, r²SCAN DFPT Γ-point phonons, permittivity and Born charges with their ground state (10 atoms, 4×4×4 k-mesh, further k-points of its own for the field's response): 24 s on 4 vCPUs (AMD EPYC).", "pydefect, finite-size charge corrections, 53 runs: 1 to 4 s each on 4 vCPUs, summing to 2.2 min.", "Our DFT code, r²SCAN single point, 10 runs (60 atoms, 1 k-point): from 5 s to 53 s (spin-polarised, charged cell) on 4 vCPUs (Intel Xeon), summing to 4.9 min.", "Its runs, timed or not, include those on the perfect crystal, and any on an element, but not those behind its hull of competing phases."]}}